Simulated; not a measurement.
{"formula": "Ho3Au3Sb4", "space_group": "I-43d", "property": "band gap under pressure", "method": {"name": "r²SCAN, from cells of slightly less and more volume with the shape and atoms relaxed, at 0 K", "program": "our DFT code", "known_error": "In our tests of r²SCAN on nine mostly stiff crystals without moments, the gap's dE/d ln V was on average 1.0 eV from the measured one and its dE/dP 7 meV per GPa, though a soft crystal's error per GPa can be many times that; none of those tests used our PAW files with 4f in the core."}, "notes": ["With 4f held in the core, the band edges are those of the other electrons, and the real crystal may have a 4f level between them.", "The slopes leave out spin–orbit coupling, which can change them.", "The remaining notes are on the crystal's structure and ground state.", "Ho is calculated as trivalent, with its 4f electrons held in the core, so their moment and levels are left out. Its PAW file is pslibrary's, regenerated with an added f projector that was set by agreement with VASP.", "The ground state's values with spin–orbit coupling are our DFT code's without it, plus the changes that VASP finds in r²SCAN, since our DFT code can't add it with our PAW files that hold 4f electrons in the core."], "caution": "Some of these results are doubtful; see the notes after them.", "structure": {"cell": {"a": 9.854}, "sites": [["Ho", "12a", 0.375, 0, 0.25], ["Au", "12b", 0.875, 0, 0.25], ["Sb", "16c", 0.0878, 0.0878, 0.0878]], "relaxed_in": "r²SCAN", "starting_structure": "a calculated one from the Materials Project"}, "values": {"gap_slope_with_pressure_meV_per_GPa": -3.3, "gap_slope_with_log_volume_eV": 0.29, "least_direct_gap_slope_with_log_volume_eV": -1.25, "hydrostatic_bulk_modulus_GPa": 89.3}, "ground_state": {"method": "r²SCAN", "program": "our DFT code", "energy_above_hull_meV_per_atom": 0, "band_gap_eV": 0.78, "band_gap_with_spin_orbit_eV": 0.69, "magnetic_order_without_4f_moments": "none"}, "notes_on_the_results": {"notes": ["With 2% less and more volume (steps of 0.02 in ln V), and the shape and atoms relaxed, the pressure changes by +1.87 and −1.70 GPa, which is a bulk modulus of 89.3 GPa.", "The r²SCAN gap changes by −6 meV when squeezed and by +6 meV when stretched, so dE/d ln V is 0.29 eV and dE/dP is −3.3 meV per GPa.", "The least direct gap changes by +25 meV when squeezed and by −25 meV when stretched, so its dE/d ln V is −1.25 eV and its dE/dP is 14.0 meV per GPa.", "A slope of under 1 eV in the volume is within the method's error, so even its sign is unsure.", "The remaining notes are on the crystal's structure and ground state.", "Without spin–orbit coupling, a narrow gap in r²SCAN of a compound of Sb, Te, Hg or Tl can be too wide as well as too narrow."]}, "run_times": {"this_property": ["Our DFT code, r²SCAN relaxation in a fixed cell, 3 runs (20 atoms, 5×5×5 k-mesh): from 19 s (1 step) to 38 s (3 steps) on 16 vCPUs (AMD EPYC), summing to 87 s.", "Our DFT code, r²SCAN single point with band energies, 3 runs (20 atoms, 4×4×4 k-mesh): from 41 s (bands at 10 k-points) to 43 s (bands at 9 k-points) on 4 vCPUs (AMD EPYC), summing to 2.1 min.", "Together these used 32 vCPU-minutes."]}}